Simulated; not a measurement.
{"formula": "Li6BeO4", "space_group": "P6_3mc", "property": "refractive index and optical absorption", "method": {"name": "r²SCAN by independent particles, moved to HSE06's gap, without excitons, local fields, phonons or spin–orbit coupling", "program": "dft", "known_error": "In our tests on 54 crystals with direct gaps over 1.2 eV, it missed the refractive index measured below the gap by 3% on average, while Abbe numbers were about a quarter too high, and absorption near the edge was often only half the measured."}, "notes": ["The onsets rest on HSE06's gap, which is too narrow in such oxides, and leave out excitons, which lower a real edge and so take back some of that error: little of it in MgO, and more than all of it in cubic Li₂O.", "The remaining notes are on the crystal's structure and ground state.", "The gap in r²SCAN is typically 20 to 30% too narrow, by our tests."], "values": {"refractive_index_at_long_wavelengths": 1.63, "electronic_permittivity": 2.67, "refractive_index_at_589_nm": 1.65, "refractive_index_at_589_nm_by_polarisation": {"across c": 1.65, "along c": 1.64}, "birefringence_at_long_wavelengths": 0.014, "birefringence_at_589_nm": 0.015, "abbe_number": 63, "onset_of_direct_absorption_at_1_per_μm_eV": 6.88, "onset_above_band_gap_eV": 0.09, "onset_of_direct_absorption_at_10_per_μm_eV": 7.37, "direct_absorption_at_589_nm_per_μm": 0, "efficiency_of_an_ideal_solar_cell_0.5_μm_thick_by_direct_absorption_percent": 0.0}, "structure": {"cell": {"a": 6.282, "c": 4.886}, "sites": [["Li", "6c", 0.1431, 0.8569, 0], ["Li", "6c", 0.4619, 0.5381, 0.3312], ["Be", "2b", "1/3", "2/3", 0.7248], ["O", "2b", "1/3", "2/3", 0.059], ["O", "6c", 0.1895, 0.8105, 0.613]], "relaxed_in": "r²SCAN", "starting_structure": "a calculated one from the Alexandria database"}, "ground_state": {"method": "r²SCAN", "program": "dft", "energy_above_hull_meV_per_atom": 15, "magnetic_order": "none"}, "notes_on_the_results": {"notes": ["Every transition is moved up by 1.01 eV, which makes the least direct gap 6.79 eV, as in HSE06. That is also its band gap.", "The transition across r²SCAN's least direct gap, at Γ, is weak: its Kane energy 2|p|²/m is 0.72 eV, as a mean over polarisations (0.00 across c and 2.2 along c). The first transition at that point whose mean Kane energy is 1 eV or more lies 0.12 eV higher.", "Some polarisation reaches 1 per μm at 6.81 eV, and at 6.90 eV all of them do, a spread of 0.09 eV. By axis, it is first reached at 6.90 eV across c and 6.81 eV along c.", "Up to 14 eV, the mean ε₂, smoothed by 0.1 eV, has a peak of 5.6 at 10.6 eV."]}, "run_times": {"this_property": ["HSE06 single point with band energies (22 atoms, 36 k-points, bands at 2 k-points): 9 s on 16 vCPUs (AMD EPYC).", "r²SCAN single point with independent-particle optics (22 atoms, 150 k-points, 93 bands, k·p interpolation between the k-points): 48 s on 4 vCPUs (Intel Xeon).", "r²SCAN single point with independent-particle optics (22 atoms, 150 k-points, 1 k-point for the optics, 36 empty bands): 15 s on 4 vCPUs (Intel Xeon).", "Together these used 6.6 vCPU-minutes."]}}